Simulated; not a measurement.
{"formula": "C5H6ClCrNO3", "space_group": "Cc", "property": "refractive index and optical absorption", "method": {"name": "r²SCAN+rVV10 by independent particles, moved to HSE06's gap, without excitons, local fields, phonons or spin–orbit coupling", "program": "dft", "known_error": "In our tests on three crystals of molecules or rare-gas atoms the refractive index was 6 to 9% too high, partly because their relaxed cells are denser than the measured ones."}, "notes": ["The onsets rest on HSE06's gap, which is too narrow in such crystals, and leave out excitons, which lower a real edge and so take back much of that error, or reverse it. In our two tests, that gap lay 0.3 and 0.4 eV above the measured edge of absorption.", "Coordinates of k are in the reciprocal axes of the conventional cell.", "The remaining notes are on the crystal's structure and ground state.", "In a crystal of molecules, the gap in r²SCAN+rVV10 was typically 35 to 45% narrower than by G₀W₀ in our tests."], "structure": {"cell": {"a": 7.136, "b": 8.403, "c": 12.977, "beta": 95.41}, "sites": [["N", "4a", 0.0031, 0.0949, -0.0003], ["H", "4a", 0.0582, 0.1647, 0.9442], ["H", "4a", 0.0669, 0.1126, 0.4245], ["H", "4a", 0.2915, 0.3557, 0.7155], ["H", "4a", 0.2942, 0.3468, 0.2055], ["H", "4a", 0.4322, 0.2014, 0.5756], ["H", "4a", 0.4314, 0.2155, 0.0562], ["Cr", "4a", 0.0184, 0.4871, 0.8641], ["C", "4a", 0.0048, 0.0638, 0.4905], ["C", "4a", 0.3504, 0.4172, 0.6526], ["C", "4a", 0.3522, 0.4175, 0.1462], ["C", "4a", 0.428, 0.3299, 0.5774], ["C", "4a", 0.4298, 0.3436, 0.0643], ["O", "4a", 0.132, 0.3211, 0.8652], ["O", "4a", 0.1586, 0.3655, 0.3611], ["O", "4a", 0.4011, -0.0015, 0.9626], ["Cl", "4a", 0.3234, 0.0057, 0.2257]], "relaxed_in": "r²SCAN+rVV10", "starting_structure": "a measured one from the Crystallography Open Database"}, "values": {"refractive_index_at_long_wavelengths": 1.85, "electronic_permittivity": 3.42, "refractive_index_at_589_nm": 1.91, "refractive_index_at_589_nm_by_polarisation": {"at 38° from a": 1.73, "at 33° from c": 1.99, "along b": 1.99}, "birefringence_at_long_wavelengths": 0.238, "birefringence_at_589_nm": 0.257, "abbe_number": 19, "onset_of_direct_absorption_at_1_per_μm_eV": 4.22, "onset_above_band_gap_eV": 0.0, "onset_of_direct_absorption_at_10_per_μm_eV": 4.26, "direct_absorption_at_589_nm_per_μm": 0, "efficiency_of_an_ideal_solar_cell_0.5_μm_thick_by_direct_absorption_percent": 0.0}, "ground_state": {"method": "r²SCAN+rVV10", "program": "dft", "energy_above_hull_meV_per_atom": 337, "magnetic_order": "none"}, "notes_on_the_results": {"notes": ["Every transition is moved up by 0.94 eV, which makes the least direct gap 4.22 eV, as in HSE06. That is also its band gap.", "The transition across r²SCAN+rVV10's least direct gap, at the zone-boundary point k = (0, 1, 0), is weak: its Kane energy 2|p|²/m is 0.14 eV, as a mean over polarisations. Several states lie at each end, and the Kane energy is summed over those at one end. The first transition at that point whose mean Kane energy is 1 eV or more lies 1.05 eV higher. But absorption is strong just above that gap, so the transition across the least direct gap doesn't describe the edge.", "The polarisations' onsets lie close together: their spread, from where one reaches 1 per μm to where all do, is 0.01 eV.", "Up to 11 eV, the mean ε₂, smoothed by 0.1 eV, has 7 peaks, of which the lowest in energy and the most prominent are 3.0 at 4.6 eV, 4.9 at 6.6 eV, 4.9 at 7.2 eV and 1.8 at 8.8 eV."]}, "run_times": {"this_property": ["HSE06 single point with band energies (34 atoms, 16 k-points, bands at 7 k-points): 33 s on 16 vCPUs (AMD EPYC).", "r²SCAN+rVV10 single point with independent-particle optics (34 atoms, 50 k-points, 170 bands, k·p interpolation between the k-points): 32 s on 16 vCPUs (AMD EPYC).", "r²SCAN+rVV10 single point with independent-particle optics (34 atoms, 50 k-points, 1 k-point for the optics, 60 empty bands): 28 s on 16 vCPUs (AMD EPYC).", "Together these used 25 vCPU-minutes."]}}